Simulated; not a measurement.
{"formula": "WMoF6", "space_group": "R-3", "property": "surface energy and band edges", "of": {"face": "(1 0 -1 4)", "termination": "half a plane of F, with half a plane of F at 0.81 Å and WMoF2 at 1.84 Å beneath it as cut"}, "method": {"name": "r²SCAN+U (U = 3 eV on W and 2.7 eV on Mo) on a slab", "program": "dft"}, "notes": ["The cut isn't flat, but goes round some atoms.", "The cut breaks 10.0 Mo–F (2.06 Å) bonds per nm², for the two new faces together.", "With a U, the d or f electrons at a face may have several states, and no other was sought.", "The slab is bare and stoichiometric. A learned potential (PET-OMat) chose its cut and starting positions, from which r²SCAN+U relaxed it, with its middle held.", "The values leave out spin–orbit coupling.", "The remaining notes are on the crystal's structure and ground state.", "The gap in r²SCAN+U may be too narrow, but a U on Mo or W can also open a gap in a crystal that is really a metal.", "The magnetic orders were compared without spin–orbit coupling, which is strong on W, and can change which is lowest.", "r²SCAN+U can choose the wrong magnetic order, or give one to a crystal that really has none."], "caution": "Some of these results are doubtful; see the notes after them.", "values": {"surface_energy_J_per_m2": null, "ionisation_energy_eV": null, "electron_affinity_eV": null}, "structure": {"cell": {"a": 5.159, "c": 14.804}, "sites": [["W", "3a", 0, 0, 0], ["Mo", "3b", 0, 0, 0.5], ["F", "18f", -0.0006, 0.3571, 0.2493]], "relaxed_in": "r²SCAN+U (U = 3 eV on W and 2.7 eV on Mo)", "starting_structure": "a calculated one from the Alexandria database", "slab": {"atoms": 48, "thickness_A": 17.1, "surface_cell": {"a": 5.16, "b": 7.74, "gamma": 90.0}}}, "ground_state": {"method": "r²SCAN+U", "program": "dft", "energy_above_hull_meV_per_atom": 0, "magnetic_order": "ferrimagnetic"}, "notes_on_the_results": {"notes": ["More than 3.5 Å below the face, neighbouring atoms move 0.5 Å against each other as the slab relaxes, so it may no longer be a piece of this crystal. So its figures are unreliable, and none is given as a value."], "on_the_method": {"known_error": "None applies, since it gives no value."}}, "run_times": {"this_property": ["The learned potential PET-OMat, first guess at the structure, which DFT may not use (8 atoms): 9 s on 4 vCPUs (AMD EPYC).", "The learned potential PET-OMat, screening and relaxations of candidate slabs, 3 runs (at most 96 atoms): from 1.8 min (1 face) to 13 min (14 faces) on 16 vCPUs (AMD EPYC), summing to 17 min.", "r²SCAN+U single point, 14 runs (spin-polarised): from 7 s (16 atoms, 60 k-points) to 1.9 min (80 atoms, 8 k-points, cell with vacuum) on 16 vCPUs (AMD EPYC), summing to 11 min.", "r²SCAN+U single point, 2 runs (8 atoms, spin-polarised): 14 s (108 k-points) and 17 s (112 k-points) on 4 vCPUs (AMD EPYC).", "r²SCAN+U relaxation in a fixed cell, 8 runs (spin-polarised, cell with vacuum): from 58 s (24 atoms, 12 k-points, 10 steps) to 2.8 min (80 atoms, 6 k-points, 7 steps) on 16 vCPUs, summing to 15 min.", "r²SCAN+U single point with band energies, 4 runs (spin-polarised, cell with vacuum): from 85 s (48 atoms, 12 k-points, bands at 29 k-points) to 4.1 min (80 atoms, 8 k-points, bands at 22 k-points) on 16 vCPUs (AMD EPYC), summing to 11 min.", "r²SCAN+U single point with band energies (8 atoms, 4×4×4 k-mesh, bands at 1 k-point, spin-polarised): 9 s on 4 vCPUs (AMD EPYC).", "HSE06 single point with band energies (8 atoms, 4×4×4 k-mesh, bands at 2 k-points, spin-polarised): 18 s on 16 vCPUs (AMD EPYC).", "PBEsol+U single point (8 atoms, 25 k-points, spin-polarised): 4 s on 4 vCPUs (AMD EPYC).", "HSE06 single point (8 atoms, 4×4×4 k-mesh, spin-polarised): 25 s on 16 vCPUs (AMD EPYC).", "HSE06 single point, 3 runs (spin-polarised, cell with vacuum): from 86 s (24 atoms, 9 k-points) to 4.5 min (48 atoms, 6 k-points) on 16 vCPUs (AMD EPYC), summing to 9.5 min.", "Together these used 17 vCPU-hours.", "These runs were for 4 cuts of its faces together."]}}